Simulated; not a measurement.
{"formula": "Sr7Ir4O15", "space_group": "P2_1", "property": "band gap under pressure", "method": {"name": "r²SCAN, from cells of slightly less and more volume with the shape and atoms relaxed, at 0 K", "program": "dft", "known_error": "In our tests of r²SCAN on nine mostly stiff crystals without moments, the gap's dE/d ln V was on average 1.0 eV from the measured one and its dE/dP 7 meV per GPa, though a soft crystal's error per GPa can be many times that."}, "notes": ["The slopes leave out spin–orbit coupling, which can change them."], "caution": "The crystal's structure or ground state is in some doubt; see the notes after the results.", "structure": {"cell": {"a": 6.927, "b": 9.835, "c": 10.62, "beta": 91.98}, "sites": [["Sr", "2a", 0.0011, 0, 0.2476], ["Sr", "2a", 0.147, 0.649, 0.05], ["Sr", "2a", 0.1469, 0.8576, 0.5569], ["Sr", "2a", 0.3329, 0.9951, 0.9373], ["Sr", "2a", 0.3403, 0.5148, 0.4443], ["Sr", "2a", 0.4908, 0.816, 0.2811], ["Sr", "2a", 0.4935, 0.695, 0.7826], ["Ir", "2a", 0.0867, 0.3374, 0.1697], ["Ir", "2a", 0.089, 0.1662, 0.674], ["Ir", "2a", 0.2664, 0.181, 0.477], ["Ir", "2a", 0.2749, 0.3311, 0.9777], ["O", "2a", 0.0118, 0.8927, 0.0116], ["O", "2a", 0.0145, 0.6059, 0.5043], ["O", "2a", 0.0447, 0.0039, 0.7771], ["O", "2a", 0.1513, 0.7441, 0.7849], ["O", "2a", 0.1567, 0.7482, 0.2802], ["O", "2a", 0.1758, 0.343, 0.5911], ["O", "2a", 0.1984, 0.3113, 0.3404], ["O", "2a", 0.1923, 0.1627, 0.0909], ["O", "2a", 0.2321, 0.2114, 0.8336], ["O", "2a", 0.3462, 0.0286, 0.3678], ["O", "2a", 0.3417, 0.4402, 0.1381], ["O", "2a", 0.3465, 0.072, 0.6335], ["O", "2a", 0.347, 0.4849, 0.8697], ["O", "2a", 0.4539, 0.7649, 0.029], ["O", "2a", 0.4657, 0.7546, 0.5337]], "relaxed_in": "r²SCAN", "starting_structure": "a guess, made by putting other elements into another crystal's structure, and relaxing or resizing it with learned potentials"}, "values": {"gap_slope_with_pressure_meV_per_GPa": 9.5, "gap_slope_with_log_volume_eV": -1.13, "least_direct_gap_slope_with_log_volume_eV": -1.09, "hydrostatic_bulk_modulus_GPa": 119}, "ground_state": {"method": "r²SCAN", "program": "dft", "energy_above_hull_meV_per_atom": 0, "band_gap_eV": 0.36, "band_gap_with_spin_orbit_eV": 0.41, "magnetic_order": "none"}, "notes_on_the_results": {"notes": ["With 1% less and more volume (steps of 0.01 in ln V), and the shape and atoms relaxed, the pressure changes by +1.22 and −1.16 GPa, which is a bulk modulus of 119 GPa. Each 1% of volume changes a by 0.26%, b by 0.35% and c by 0.38%, and the angles too.", "The r²SCAN gap changes by +11 meV when squeezed and by −11 meV when stretched, so dE/d ln V is −1.13 eV and dE/dP is 9.5 meV per GPa.", "The least direct gap changes by +11 meV when squeezed and by −11 meV when stretched, so its dE/d ln V is −1.09 eV and its dE/dP is 9.1 meV per GPa.", "The remaining notes are on the crystal's structure and ground state.", "The ground state's band edges weren't searched for again with spin–orbit coupling, so its gap with that may be too wide.", "In r²SCAN, a gap as narrow as this crystal's is often half the real one, or less."]}, "run_times": {"this_property": ["r²SCAN relaxation in a fixed cell, 7 runs (52 atoms, 54 k-points): from 1.8 min (3 steps) to 4.5 min (6 steps) on 16 vCPUs (Intel Xeon), summing to 23 min.", "r²SCAN single point with band energies, 3 runs (52 atoms, bands at 25 k-points): from 51 s (40 k-points) to 99 s (36 k-points) on 16 vCPUs (Intel Xeon), summing to 4.0 min.", "Together these used 7.2 vCPU-hours."]}}